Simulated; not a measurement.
{"material": "amorphous Al₀.₇Mg₀.₃O₁.₃₅ on GaAs", "family": "amorphous insulators on silicon, germanium and other cubic channels", "design": {"channel": "GaAs", "host": "Al", "guest": "Mg", "share": 0.3, "nitrogen": 0}, "what": "band alignment of amorphous Al₀.₇Mg₀.₃O₁.₃₅ and GaAs(001), as the mean of 10 stacks", "method": "A stack is periodic, with two abrupt interfaces on GaAs(001), and has no native oxide, interlayer or hydrogen. No fixed charge is added. Both of the channel's faces end in Ga. The insulator has just enough extra anions to take the electrons of the faces' cut bonds. The insulator was melted and quenched between the faces by the learned potential PET-MAD, with every mass set to 25 u, under restraints that keep the channel whole, its back bonds free of anions, the anions apart and the film unpolarised. Then r²SCAN relaxed it for up to about eight steps at one k-point, with the channel's inner planes held, and lined up the two sides by the potentials at their atoms. The insulator's edges are medians over 6 cells of the glass alone, which PET-MAD quenched and r²SCAN relaxed. They are from PBE0 with 1/ε∞ of exact exchange, in one snapshot of PET-MAD's zero-point and 300 K vibrations. The channel's edges are HSE06's at r²SCAN's lattice, with the valence edge raised as spin–orbit coupling raises r²SCAN's. The code is our DFT code, but for the channel's lattice and spin–orbit shift and the glass's ε∞, which are VASP's. VASP is version 6.6.1, in our patched build r9 for the channel, and our patched build r10 for the permittivity. Stacks and cells of the glass are tested by their structures, with limits of our own, and those that fail are left out of the means. A stack fails if no chain of bonds leads through its insulator, if it holds a molecule of N₂, or if it partly crystallised. A cell of the glass fails for either of the last two reasons, and also counts as partly crystallised if neighbouring cations' bond-order vectors q₆ overlap by over 0.5 on average. One with a bond between two anions is also run in r²SCAN on 2×2×2 k-points, and fails unless it has a gap of at least 0.5 eV there. Any that fail several tests are counted under only one. The method's own check against measurements was made without these tests. PET-MAD gives forces in two ways, as the gradient of its energy and by a quicker direct prediction, which needn't agree with it. The glass alone was quenched with the gradient. The stacks, and the glasses in the method's own check against measurements, were quenched with the direct forces. On average, the middles of the stacks' films are 93% as dense as the glass. The optical permittivity is from r²SCAN in VASP.", "check_against_measurements": {"summary": "This method failed its check, against internal photoemission from one group on 12 channels and photoemission from seven groups on silicon. Between channels, a change in the insulator's conduction edge over the channel's valence edge was 0.68 eV off (root mean square), where 0.5 was allowed and predicting no change gives 0.70. A change of insulator was 0.69 eV off for electrons, against 0.64, and 0.87 for holes, against 0.92. Without silica, both were about twice as far off as predicting no change. Against internal photoemission, the conduction edges of insulators other than silica lay 0.5 eV too low on silicon, on average, and 0.5 eV too high on germanium. Barriers for holes were 0.7 eV too high on average, and Al₂O₃'s and HfO₂'s on silicon 0.9 to 2.3 eV too high. Nine of the alloy channels weren't compared, SiGe among them. The channel's gap, which the barrier for electrons subtracts, is unchecked, as are the density, the permittivity and the bonds.", "properties": {}}, "caveats": ["The potential feels no long-range field, and it sets where the ions near the interface end up, and so the interface's dipole. Melting eight pairs again in r²SCAN moved their mean barriers by up to 0.7 eV, and the standard errors leave that out.", "A stack has a gap if r²SCAN gives it over 0.3 eV at its one k-point. The others are averaged in, and the mean is unsound if they are the majority.", "By our own rule, a cell is partly crystallised if its cations' strongest Bragg peak is over half a perfect crystal's. Glassy ones have 0.15 to 0.4 of it, and some lie between.", "The hybrid's gaps of these glasses can miss those of real films by about 2 eV either way. Silica's is 9.9 eV against a measured 8.9 (Afanas'ev and Stesmans, 2000)."], "against_photoemission": "This very pair wasn't compared. In the check's Al₂O₃ on GaAs, the insulator's conduction edge over the channel's valence edge is 0.12 eV below one group's measured value, and the barrier for holes is 1.19 eV above what follows from that group's gap of the insulator. This design may miss by another amount.", "percent_of_stacks_with_a_gap": 100.0, "channel_gap_ev": 1.231, "values": {"electron_barrier_ev": 2.074, "hole_barrier_ev": 3.495, "insulator_gap_ev": 6.801, "density_g_cm3": 2.9, "optical_permittivity": 2.679}, "standard_errors_of_sampling": {"electron_barrier_ev": 0.098, "hole_barrier_ev": 0.123, "insulator_gap_ev": 0.087, "density_g_cm3": 0.035, "optical_permittivity": 0.02}, "standard_deviation_between_stacks_ev": 0.277, "with_the_glass_edges_from": {"r2scan": {"electron_barrier_ev": 1.302, "hole_barrier_ev": 1.527}, "hse06": {"electron_barrier_ev": 1.505, "hole_barrier_ev": 2.382}, "dielectric_dependent_pbe0_at_rest": {"electron_barrier_ev": 2.206, "hole_barrier_ev": 3.608}}, "tests_of_the_structures": {"stacks": {"calculated": 10, "passed": 10}, "cells_of_the_glass": {"calculated": 6, "passed": 6}}, "definitions": "The barrier for holes is the channel's valence edge less the insulator's, and that for electrons is the insulator's conduction edge less the channel's. By our own rule, the glass's valence edge passes over one filled level for every 20 anions, which in oxides usually puts it 0.2 to 0.7 eV under the highest, and with nitrogen can put it further. Its conduction edge passes over up to as many empty levels that are spread over fewer than ten atoms.", "run_times": ["r²SCAN and HSE06 on the channel's crystal in our DFT code (8 atoms): 46 s on 16 vCPUs (Intel Xeon).", "melt and quench of the insulator on the channel with PET-MAD, 10 runs (255 atoms): 782 to 1,379 s each on 16 vCPUs (AMD EPYC, Intel Xeon).", "r²SCAN relaxation of the stack in our DFT code, 10 runs (255 atoms): 209 to 495 s each on 16 vCPUs (Intel Xeon).", "melt, quench and vibrations of the glass with PET-MAD, on its energy's gradient, 6 runs (127 atoms): 3,859 to 5,765 s each on 4 vCPUs (AMD EPYC).", "r²SCAN relaxation of the glass in our DFT code, 6 runs (127 atoms): 131 to 364 s each on 16 vCPUs (AMD EPYC, Intel Xeon).", "levels of the glass in our DFT code, once with HSE06 and twice with dielectric-dependent PBE0, 6 runs (127 atoms): 166 to 451 s each on 16 vCPUs (AMD EPYC, Intel Xeon)."]}